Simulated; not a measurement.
{"formula": "AgScGeS3", "space_group": "Cmcm", "property": "refractive index and optical absorption", "method": {"name": "r²SCAN by independent particles, moved to HSE06's gap, without excitons, local fields, phonons or spin–orbit coupling", "program": "dft", "known_error": "In our tests on 54 crystals with direct gaps over 1.2 eV, it missed the refractive index measured below the gap by 3% on average, while Abbe numbers were about a quarter too high, and absorption near the edge was often only half the measured."}, "notes": ["The onsets share the error of HSE06's gap. In our tests on 80 compounds of Cu or Ag, HSE06 missed the measured gap by 0.35 eV on average, and was usually too narrow.", "Coordinates of k are in the reciprocal axes of the conventional cell.", "The remaining notes are on the crystal's structure and ground state.", "r²SCAN puts Cu's and Ag's filled d levels too high, so such a compound's gap is typically 0.6 to 1.1 eV too narrow, and can close."], "caution": "Some of these results are doubtful; see the notes after them.", "values": {"refractive_index_at_long_wavelengths": 3.08, "electronic_permittivity": 9.5, "refractive_index_at_589_nm": 3.78, "refractive_index_at_589_nm_by_polarisation": {"along a": 3.57, "along b": 4.06, "along c": 3.71}, "birefringence_at_long_wavelengths": 0.16, "birefringence_at_589_nm": 0.493, "abbe_number": null, "onset_of_direct_absorption_at_1_per_μm_eV": 1.85, "onset_above_band_gap_eV": 0.35, "onset_of_direct_absorption_at_10_per_μm_eV": 2.29, "direct_absorption_at_589_nm_per_μm": 3.8, "efficiency_of_an_ideal_solar_cell_0.5_μm_thick_by_direct_absorption_percent": 19.7}, "structure": {"cell": {"a": 3.67, "b": 13.746, "c": 10.032}, "sites": [["Ag", "4c", 0, 0.3298, 0.25], ["Sc", "4a", 0, 0, 0], ["Ge", "4c", 0, 0.6663, 0.25], ["S", "4c", 0, 0.0488, 0.25], ["S", "8f", 0, 0.3707, 0.0165]], "relaxed_in": "r²SCAN", "starting_structure": "a calculated one from the Open Quantum Materials Database"}, "ground_state": {"method": "r²SCAN", "program": "dft", "energy_above_hull_meV_per_atom": 94, "magnetic_order": "none"}, "notes_on_the_results": {"notes": ["Every transition is moved up by 0.41 eV, which makes the least direct gap 1.85 eV, as in HSE06. The band gap in HSE06 is 1.51 eV, and without phonons nothing is absorbed between the two.", "The transition across r²SCAN's least direct gap, at a point near k = (0, 0.5, 0), is weak: its Kane energy 2|p|²/m is 0.86 eV, as a mean over polarisations (0.00 along a, 2.6 along b and 0.00 along c). The first transition at that point whose mean Kane energy is 1 eV or more lies 1.27 eV higher.", "Some polarisation reaches 1 per μm at 1.85 eV, and at 2.18 eV all of them do, a spread of 0.32 eV. By axis, it is first reached at 2.18 eV along a, 1.85 eV along b and 1.91 eV along c.", "Up to 9 eV, the mean ε₂, smoothed by 0.1 eV, has peaks of 9.3 at 2.7 eV, 13 at 3.5 eV and 12 at 4.9 eV.", "Light of 589 nm lies above the direct gap, so the index there is the real part of a complex one, which we haven't tested and which can change fast with the wavelength. The mean index rises by 0.3631 from 656 to 486 nm, for an Abbe number of 7.7, which doesn't count, since the crystal absorbs at or near those wavelengths.", "Sunlight (AM1.5G) offers 28.8 mA/cm² above the band gap of 1.51 eV, of which a film 500 nm thick on a mirror, with no reflection at its front, absorbs 17.9 by direct transitions. With only the radiative loss of a perfect absorber with that gap, a film's efficiency would be 19.7%. With so indirect a gap a real film also absorbs with a phonon's help, as silicon does, and could be far more efficient."]}, "run_times": {"this_property": ["HSE06 single point with band energies (12 atoms, 81 k-points, bands at 8 k-points): 29 s on 16 vCPUs (AMD EPYC).", "r²SCAN single point with independent-particle optics (12 atoms, 80 k-points, 40-point k-mesh for the optics, 121 bands, k·p interpolation between the k-points): 46 s on 4 vCPUs (AMD EPYC).", "r²SCAN single point with independent-particle optics (12 atoms, 80 k-points, 1 k-point for the optics, 28 empty bands): 14 s on 4 vCPUs (AMD EPYC).", "Together these used 12 vCPU-minutes."]}}